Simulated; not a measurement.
{"formula": "Sr3SiO", "space_group": "Pnma", "property": "band gap", "method": {"name": "HSE06, without phonons or spin–orbit coupling, but for the values that name the coupling", "program": "dft"}, "structure": {"cell": {"a": 7.099, "b": 10.044, "c": 7.103}, "sites": [["Sr", "4c", 0.0069, 0.25, 0.0559], ["Sr", "8d", 0.2235, 0.0289, 0.7233], ["Si", "4c", 0.4811, 0.25, -0.004], ["O", "4a", 0, 0, 0]], "relaxed_in": "r²SCAN+rVV10", "starting_structure": "a measured one from the Crystallography Open Database"}, "values": {"band_gap_eV": 0.7, "gap_type": "direct", "valence_top_at": "Γ", "conduction_bottom_at": "Γ", "least_direct_gap_eV": 0.7, "band_gap_with_spin_orbit_eV": 0.7}, "measured": ["The measured optical gap is 0.84 eV, from a Tauc plot for a direct gap, at room temperature, by diffuse reflectance, on a pressed powder, taken here to be of the form with space group Pnma (Ohashi et al., 2020).", "A measured optical gap includes the effect of vibrations, which usually narrow it, by as much as 1 eV in the widest gaps. The exciton's binding lowers it too, and only some calculations include that. It can lie above a calculated one where the gap is indirect or forbidden, or where it is read from a Tauc plot, which depends on the kind of transition that is assumed."], "ground_state": {"method": "r²SCAN+rVV10", "program": "dft", "energy_above_hull_meV_per_atom": 0, "band_gap_eV": 0.48, "magnetic_order": "none"}, "notes_on_the_results": {"notes": ["Spin–orbit coupling doesn't change the gap in r²SCAN on this structure, and so is taken not to change HSE06's."], "on_the_method": {"known_error": "In our tests on 27 semiconductors to which it gave under 1 eV, HSE06 missed the measured gap by 0.2 eV on average."}}, "run_times": {"this_property": ["HSE06 single point (20 atoms, 32 k-points): 54 s on 32 vCPUs (AMD EPYC).", "r²SCAN single point, 2 runs (20 atoms): 18 s (24 k-points) and 39 s (72 k-points) on 4 vCPUs.", "r²SCAN single point with band energies (20 atoms, 54 k-points, bands at 74 k-points): 26 s on 16 vCPUs (AMD EPYC).", "r²SCAN single point with band energies (20 atoms, 54 k-points, bands at 5 k-points): 11 s on 4 vCPUs (AMD EPYC).", "r²SCAN+SOC single point with band energies (20 atoms, 36 k-points, with a search for the band edges): 9.5 min on 16 vCPUs (Intel Xeon).", "Together these used 3.2 vCPU-hours.", "Of these, the runs added for a study of the band edges with spin–orbit coupling used 2.7 vCPU-hours."]}}